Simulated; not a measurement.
{"formula": "CoPtF6", "space_group": "R-3", "property": "lattice thermal conductivity", "of": {"temperature_K": 300}, "method": {"name": "the phonons' Boltzmann equation with three-phonon, four-phonon and isotope scattering but none by spins, and wave-like tunnelling between branches, on forces from r²SCAN+U", "program": "The DFT code, phono3py 4.13 and FourPhonon 1.3, with our own scripts for the force constants", "known_error": "In our test of r²SCAN near 300 K on 44 crystals that are bonded in three dimensions, it lay typically 13% above single crystals' measured values and 50% above polycrystals', and one in ten was off by a factor of 2. None of those was a metal or a magnet, or held hydrogen."}, "notes": ["The conductivity is a mean over directions, for the perfect lattice as it is at 0 K, whether or not that survives to this temperature.", "The force constants were fitted to the forces in 170 randomly displaced supercells, with Born charges found by perturbation theory with PBEsol+U, on the crystal as relaxed in that, with a U of 3.32 eV on Co.", "The forces are those of the ferromagnetic state that was calculated, at 0 K. Heat that the spins carry is left out, and so is their scattering of phonons. That scattering would lower the lattice's part, above all where the spins are disordered. In our test at 300 K, MnF₂, MnO and MnTe, and NiO and Fe₂O₃ with a U, came out at 0.7 to 1.4 times their measured conductivities, but Cr₂O₃ at 3.4 times.", "The strongest bonds set the cubic forces' share, which says little of a loosely held atom.", "The carriers' medians are weighted by the heat that each mode carries, and that of the free path needn't be the product of the other two. These medians follow whichever modes still carry the heat, so more scattering can raise them.", "Branches are counted from the lowest at each wavevector.", "The phonons' mesh has 1,089 wavevectors, and a listed mode's share of the heat is that of all its equivalent wavevectors together. The modes nearest Γ also stand for the longer waves that the mesh misses, so their shares, and those of the lowest frequencies, depend on the mesh.", "Tunnelling between branches is in the conductivity, and is left out of the shares of the heat and of the medians.", "The grains' walls are taken to scatter every phonon. The values by axis within one grain have the bulk crystal's tunnelling.", "The heat capacity and the diffusivity too are the vibrations' alone.", "Wavevectors q are in the reciprocal axes of the conventional cell.", "The values leave out spin–orbit coupling.", "The remaining notes are on the crystal's structure and ground state.", "In our tests on five chlorides and bromides, the gap in r²SCAN with a U was up to 1.5 eV too narrow. We have tested no fluoride, whose gap may be several eV too narrow.", "r²SCAN+U can choose the wrong magnetic order, or give one to a crystal that really has none."], "structure": {"cell": {"a": 4.997, "c": 13.691}, "sites": [["Co", "3a", 0, 0, 0], ["Pt", "3b", 0, 0, 0.5], ["F", "18f", 0.0087, 0.3542, 0.2487]], "relaxed_in": "r²SCAN+U (U = 2.3 eV on Co)", "starting_structure": "a measured one from the Crystallography Open Database"}, "values": {"conductivity_W_per_m_K": 9.3, "conductivity_by_axis_W_per_m_K": {"a": 8.2, "b": 8.2, "c": 11}, "isotopically_pure_conductivity_W_per_m_K": 9.3, "conductivity_in_100_nm_grains_W_per_m_K": 6.4, "conductivity_by_axis_within_one_100_nm_grain_W_per_m_K": {"a": 5.8, "b": 5.8, "c": 7.8}, "frequency_below_which_heat_is_carried_in_100_nm_grains_cm-1": {"50%": 67, "90%": 183}, "percent_of_heat_by_the_lowest_three_branches_in_100_nm_grains": 82, "lattice_thermal_diffusivity_mm2_per_s": 3.4, "isochoric_heat_capacity_MJ_per_m3_K": 2.75, "heat_carriers": {"median_free_path_nm": 31, "median_speed_km_per_s": 2.7, "median_lifetime_ps": 10, "percent_of_heat_capacity_that_carries_half_the_heat": 2.1}, "frequency_below_which_heat_is_carried_cm-1": {"50%": 55, "90%": 153}, "percent_of_heat_by_frequency_cm-1": {"0 to 25": 15, "25 to 50": 30, "50 to 75": 27, "75 to 100": 14, "100 to 125": 2, "125 to 150": 2, "150 to 175": 2, "175 to 200": 2, "200 to 225": 0, "225 to 250": 0, "over 250": 5}, "percent_of_heat_by_branch": {"1": 36, "2": 31, "3": 20, "4": 1, "5": 1, "6": 3, "7 to 24": 9}, "modes_that_carry_the_most_heat": [{"branch": 1, "at": "q = (1/11, 0, 0)", "equivalent_wavevectors": 6, "frequency_cm-1": 15, "speed_km_per_s": 3.6, "lifetime_ps": 85, "percent_of_heat": 4.7}, {"branch": 2, "at": "q = (1/11, 0, 0)", "equivalent_wavevectors": 6, "frequency_cm-1": 16, "speed_km_per_s": 3.6, "lifetime_ps": 62, "percent_of_heat": 3.5}, {"branch": 3, "at": "q = (1/11, 0, 0)", "equivalent_wavevectors": 6, "frequency_cm-1": 25, "speed_km_per_s": 4.3, "lifetime_ps": 34, "percent_of_heat": 2.6}, {"branch": 2, "at": "q = (0, 1/11, 1/3)", "equivalent_wavevectors": 6, "frequency_cm-1": 21, "speed_km_per_s": 2.7, "lifetime_ps": 77, "percent_of_heat": 2.4}, {"branch": 1, "at": "q = (0, 1/11, 1/3)", "equivalent_wavevectors": 6, "frequency_cm-1": 19, "speed_km_per_s": 2.3, "lifetime_ps": 59, "percent_of_heat": 1.3}, {"branch": 3, "at": "q = (1/11, 0, 1/3)", "equivalent_wavevectors": 6, "frequency_cm-1": 40, "speed_km_per_s": 3.9, "lifetime_ps": 20, "percent_of_heat": 1.3}, {"branch": 2, "at": "q = (1/11, 1/11, 1/3)", "equivalent_wavevectors": 6, "frequency_cm-1": 31, "speed_km_per_s": 3.2, "lifetime_ps": 36, "percent_of_heat": 1.2}, {"branch": 1, "at": "q = (2/11, 0, 0)", "equivalent_wavevectors": 6, "frequency_cm-1": 30, "speed_km_per_s": 3.5, "lifetime_ps": 30, "percent_of_heat": 1.2}], "heat_capacity_weighted_anharmonic_linewidth_percent_of_frequency": 2.4, "cubic_forces_at_classical_thermal_displacements_percent_of_harmonic": 17, "four_phonon_percent_of_heat_carrying_phonons_scattering": 8, "tunnelling_percent_of_conductivity": 3}, "ground_state": {"method": "r²SCAN+U", "program": "dft", "energy_above_hull_meV_per_atom": 0, "magnetic_order": "ferromagnetic"}, "notes_on_the_results": {"notes": ["The conductivity would be 9% higher without four-phonon scattering, and 1% lower in the relaxation-time approximation.", "Our own correction for the longest sound waves, which phono3py's mesh samples poorly, gives 9% of the conductivity.", "Tunnelling isn't calculated again for the mean values without four-phonon scattering, with one isotope of each element and in grains, but is held at 0.31 W/(m K).", "By the fitted force constants, the lowest optical mode at Γ is 148 cm⁻¹, with 100% of its kinetic energy on F; and the lowest mode of the waves that double the cell, at q = (0, 1/2, 1), is 62 cm⁻¹, with 58% of its kinetic energy on Pt, 25% on F and 17% on Co.", "A separate calculation of its harmonic spectrum, by frozen waves, found no imaginary mode at its own wavevectors."]}, "run_times": {"this_property": ["Drawing of randomly displaced supercells: 2 s on 4 vCPUs (AMD EPYC).", "r²SCAN+U single point, 114 runs (spin-polarised): from 15 s (40 atoms, 2×2×2 k-mesh) to 1.7 min (40 atoms, 9 k-points) on 16 vCPUs, summing to 47 min.", "r²SCAN+U single point, 60 runs (spin-polarised): from 24 s (24 atoms, 12 k-points) to 1.8 min (40 atoms, 6 k-points) on 4 vCPUs (AMD EPYC), summing to 39 min.", "PBEsol+U single point, 5 runs (8 atoms, spin-polarised): from 4 s (4×4×4 k-mesh, light settings) to 15 s (432 k-points) on 4 vCPUs (AMD EPYC), summing to 41 s.", "PBEsol+U search for the lowest filling of the orbitals, 2 runs (8 atoms, 3×3×3 k-mesh, spin-polarised, light settings): 3 to 13 s each on 4 vCPUs (AMD EPYC).", "PBEsol+U relaxation (8 atoms, 98 k-points, spin-polarised, 6 steps): 14 s on 4 vCPUs (AMD EPYC).", "PBEsol+U single point with band energies, 2 runs (8 atoms, 432 k-points, spin-polarised): 13 s (bands at 90 k-points) and 15 s (bands at 7 k-points) on 4 vCPUs (AMD EPYC).", "PBEsol+U DFPT permittivity and Born charges with their ground state (8 atoms, 162 k-points, 648-point k-mesh for the field's response in a reduced basis, 2,592-point k-mesh for the sum of the electric susceptibility, spin-polarised): 2.4 min on 16 vCPUs (AMD EPYC).", "phono3py and FourPhonon, phonon Boltzmann transport with three-phonon scattering and randomly sampled four-phonon processes, after a fit of force constants to given forces (8 atoms, 1,089 three-phonon q-points): 3.1 min on 16 vCPUs (AMD EPYC).", "Together these used 17 vCPU-hours."]}}